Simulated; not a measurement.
{"guest": "P", "face": "TiSi(210)", "about": "P in place of Ti, from the face inwards. That bears on whether it gathers at the face of a growing film of TiSi, or is buried in it. The face was cut from the crystal with a = 6.52, b = 3.63, c = 4.99 Å, with Si and Ti outermost.", "method": "Plane-wave PAW DFT in VASP 6.6.1, with its usual datasets at 450 eV. rev-vdW-DF2 made the structures, from the proposals of the learned potential PET-MAD. RPBE, BEEF-vdW and r²SCAN+rVV10 are single points on those, with all lengths scaled to each one's own lattice. The face is an ideal one, in a small cell with no other defect, and energies are electronic unless they say otherwise. The slab is Ti40Si40, 10.6 Å thick with its lowest 24 atoms held, in a cell of 0.97 nm² by 24 Å. Its k-mesh is 2×2 shifted for structures and 3×4 shifted for energies, which are extrapolated from a Gaussian smearing of 0.2 eV, and have a dipole correction. The slab's runs have no spin, and each state was tested for a magnet from one start in rev-vdW-DF2. Against rev-vdW-DF2's, lengths are +1.0% in RPBE, +0.1% in BEEF-vdW, -0.2% in r²SCAN+rVV10. The guest is counted from PH3 less 3/2 H2, in the gas, and the atom that it replaces from solid Ti, which needn't be in equilibrium with this compound.", "search": "One Ti atom was replaced in each of 4 of its planes. At each site, PET-MAD relaxed 32 starts up to 1.5 Å off the site, and DFT the lowest one or two that stayed within 2.4 Å of it and left the other atoms on theirs. Any structure in which whole planes of the film had slid was set aside, even if lower, since these values are for the unfaulted film. The guest may be lower between the atoms, on top of the face, or where a neighbour has filled the site, none of which is sought here, and nor is any barrier.", "known_errors": ["Our check against measurements, mostly quoted ones, had only lone atoms in pure metals, with no halogen and only two on a lattice site. It added the interstitials' zero-point energies. For the deepest H's energy against the enthalpy of solution in the bulk, in 14 cases (H), rev-vdW-DF2 was off by a mean 0.11 eV (24% of their mean size), and by 21% in the changes between them, which met our mark. The first figure is 42% in RPBE, 52% in BEEF-vdW and 23% in r²SCAN+rVV10. For the face's state against the deepest, beside the enthalpy of segregation, in 15 cases (C, S, Si and H), rev-vdW-DF2 was off by a mean 0.29 eV (23% of their mean size), and by 56% in the changes between them, which missed our mark. The first figure is 25% in RPBE, 25% in BEEF-vdW and 30% in r²SCAN+rVV10. Those on a lattice site were off by 0.70 eV (50%) and 0.75 eV (79%), against measurements that we had marked beforehand as weak.", "In random samples, the differences between a case's states and tops moved by a mean 0.01 eV (1% of their mean size) and at most 0.10 eV, in 174 cases, with two more k-points each way in rev-vdW-DF2. Lone atoms' formation energies then moved by a mean 0.01 eV (1% of their mean size) and at most 0.14 eV, in 171 cases. The Bader charges' grid wasn't tested.", "Our DFT code, a second code with its own datasets, differed on the energies between states and tops by a mean 0.02 eV (1% of their mean size) and at most 0.14 eV, in 122 cases, and in r²SCAN+rVV10 by a mean 0.02 eV (1% of their mean size) and at most 0.15 eV, in 122 cases. It didn't repeat the formation energies.", "On lattice sites, a larger slab moved those differences in rev-vdW-DF2 by a mean 0.11 eV (13% of their mean size) and at most 0.53 eV, in 18 cases, and the formation energies by a mean 0.09 eV (5% of their mean size) and at most 0.59 eV, in 20 cases.", "Between the atoms, a larger slab moved those differences in rev-vdW-DF2 by a mean 0.08 eV (4% of their mean size) and at most 0.37 eV, in 9 cases, and the formation energies by a mean 0.05 eV (4% of their mean size) and at most 0.20 eV, in 9 cases.", "With three times the starts, on the same potential, 1 of 119 states and 1 of 15 tops were new or over 0.05 eV lower."], "sites": [{"site_under_the_outermost_atoms_Å": 0.4, "the_guest_lies": "in the site", "formation_energy_eV": {"rev-vdW-DF2": 1.44, "RPBE": 1.93, "BEEF-vdW": 1.67, "r²SCAN+rVV10": 1.89, "range": "0.49 eV, 28% of their mean size", "signs": "agree"}, "energy_over_that_at_5.1_Å_eV": {"rev-vdW-DF2": -1.73, "RPBE": -1.66, "BEEF-vdW": -1.74, "r²SCAN+rVV10": -1.83, "range": "0.17 eV, 10% of their mean size", "signs": "agree"}, "in_rev-vdW-DF2": {"move_off_the_site_Å": 0.76, "height_over_the_clean_face's_outermost_atoms_Å": -0.6, "nearest_neighbours_Å": {"Si": [2.33, 2.41, 2.54, 2.81], "Ti": [2.5, 2.75]}, "bader_charge_e": -1.0, "largest_move_of_a_film_atom_Å": 0.2, "it_and_its_neighbours_Å": "P 0.00 0.00 -0.60; Si -1.00 2.10 -0.73; Si -0.96 -2.13 -0.01; Ti -2.49 -0.08 -0.84; Si 1.64 -0.71 -2.40; Ti -0.09 1.11 -3.11; Si 1.39 -2.44 -0.69"}}, {"site_under_the_outermost_atoms_Å": 0.8, "the_guest_lies": "beside or over the vacancy, rather than in it", "formation_energy_eV": {"rev-vdW-DF2": 2.12, "RPBE": 2.6, "BEEF-vdW": 2.35, "r²SCAN+rVV10": 2.63, "range": "0.51 eV, 21% of their mean size", "signs": "agree"}, "energy_over_that_at_5.1_Å_eV": {"rev-vdW-DF2": -1.05, "RPBE": -0.99, "BEEF-vdW": -1.06, "r²SCAN+rVV10": -1.09, "range": "0.10 eV, 10% of their mean size", "signs": "agree"}, "in_rev-vdW-DF2": {"move_off_the_site_Å": 0.99, "height_over_the_clean_face's_outermost_atoms_Å": -0.48, "nearest_neighbours_Å": {"Si": [2.2], "Ti": [2.58, 2.61]}, "bader_charge_e": -1.06, "largest_move_of_a_film_atom_Å": 0.62, "it_and_its_neighbours_Å": "P 0.00 0.00 -0.48; Si -0.61 1.93 0.38; Ti 2.05 1.57 -0.38; Ti -0.42 1.60 -2.50"}}, {"site_under_the_outermost_atoms_Å": 3.1, "the_guest_lies": "beside or over the vacancy, rather than in it", "formation_energy_eV": {"rev-vdW-DF2": 2.5, "RPBE": 3.01, "BEEF-vdW": 2.81, "r²SCAN+rVV10": 3.04, "range": "0.54 eV, 19% of their mean size", "signs": "agree"}, "energy_over_that_at_5.1_Å_eV": {"rev-vdW-DF2": -0.67, "RPBE": -0.58, "BEEF-vdW": -0.6, "r²SCAN+rVV10": -0.68, "range": "0.10 eV, 16% of their mean size", "signs": "agree"}, "in_rev-vdW-DF2": {"move_off_the_site_Å": 1.21, "height_over_the_clean_face's_outermost_atoms_Å": -2.19, "nearest_neighbours_Å": {"Si": [2.31, 2.48, 2.65], "Ti": [2.38, 2.49, 2.61]}, "bader_charge_e": -1.14, "largest_move_of_a_film_atom_Å": 0.72, "it_and_its_neighbours_Å": "P 0.00 0.00 -2.19; Si -1.79 -0.79 -3.41; Ti 0.14 1.67 -0.49; Si 0.79 -0.74 0.04; Ti -1.88 -0.79 -0.76; Ti -0.12 -2.57 -2.62; Si 2.18 -1.46 -2.55"}}, {"site_under_the_outermost_atoms_Å": 5.1, "the_guest_lies": "beside or over the vacancy, rather than in it", "formation_energy_eV": {"rev-vdW-DF2": 3.17, "RPBE": 3.59, "BEEF-vdW": 3.41, "r²SCAN+rVV10": 3.72, "range": "0.55 eV, 16% of their mean size", "signs": "agree"}, "in_rev-vdW-DF2": {"move_off_the_site_Å": 0.84, "height_over_the_clean_face's_outermost_atoms_Å": -5.7, "nearest_neighbours_Å": {"Si": [2.27, 2.4, 2.42], "Ti": [2.54, 2.56]}, "bader_charge_e": -1.07, "largest_move_of_a_film_atom_Å": 0.17, "it_and_its_neighbours_Å": "P 0.00 0.00 -5.70; Si -1.11 1.97 -5.76; Si 1.52 -0.84 -7.36; Si -0.91 -2.08 -4.87; Ti -2.53 -0.20 -5.62; Ti -0.15 1.03 -8.04"}}], "doubts": ["Some of these results are doubtful; see the notes after them."], "notes_on_the_results": {"doubts": ["The state at 3.1 Å isn't the lowest that was found. A structure with one of the film's atoms moved by over 1.5 Å lies 0.15 eV lower, in rev-vdW-DF2 on the structures' mesh, and such structures weren't sought for themselves."]}, "run_times": ["rev-vdW-DF2 single points on a crystal at several volumes in VASP, 2 runs (2 to 8 atoms): 539 to 549 s each on 16 vCPUs (AMD EPYC, Intel Xeon).", "RPBE single points on a crystal at several volumes in VASP, 2 runs (2 to 8 atoms): 63 to 211 s each on 16 vCPUs (AMD EPYC, Intel Xeon).", "BEEF-vdW single points on a crystal at several volumes in VASP, 2 runs (2 to 8 atoms): 542 to 566 s each on 16 vCPUs (AMD EPYC, Intel Xeon).", "r²SCAN+rVV10 single points on a crystal at several volumes in VASP, 2 runs (2 to 8 atoms): 160 to 863 s each on 16 vCPUs (AMD EPYC).", "a search with the learned potential PET-MAD, 5 runs (80 atoms): 60 to 83 s each on 16 vCPUs (AMD EPYC, Intel Xeon).", "rev-vdW-DF2 relaxation of a slab in VASP, with the learned potential PET-MAD choosing the steps, 11 runs (80 atoms): 752 to 1,560 s each on 16 vCPUs (AMD EPYC, Intel Xeon).", "rev-vdW-DF2 single point on a slab in VASP, with Bader's charges by critic2, 6 runs (80 atoms): 1,170 to 4,116 s each on 16 vCPUs (AMD EPYC).", "RPBE, BEEF-vdW and r²SCAN+rVV10 single points on a slab in VASP, 5 runs (80 atoms): 6,227 to 7,754 s each on 16 vCPUs (AMD EPYC, Intel Xeon).", "rev-vdW-DF2 test for spin in VASP, 5 runs (80 atoms): 1,244 to 7,129 s each on 16 vCPUs (AMD EPYC, Intel Xeon).", "rev-vdW-DF2 relaxation of a molecule, and its single points in four functionals, in VASP, 2 runs (2 to 4 atoms): 132 to 197 s each on 16 vCPUs (AMD EPYC)."]}